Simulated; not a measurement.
{"formula": "Li2BaSiSe4", "space_group": "I-42m", "property": "Bader charges", "method": {"name": "r²SCAN+rVV10, with Bader's analysis of the density", "program": "our DFT code", "known_error": "In our tests on over 100 crystals, our DFT code's and VASP's mean charges of an element differed by 0.01 e in the median, and by about 0.3 e at most, in perchlorates, where our DFT code's match a calculation with all the electrons."}, "notes": ["A Bader charge is not an oxidation state: in a salt it's usually smaller, and in an alloy it also counts how the atoms share the space.", "Our own script averages the atoms' charges, and gives any maximum of the density on a bond between two like atoms of a non-metal or metalloid to those atoms.", "The remaining notes are on the crystal's structure and ground state.", "The gap in r²SCAN+rVV10 is typically 20 to 30% too narrow, by our tests."], "values": {"mean_charges_e": {"Li": 0.89, "Ba": 1.47, "Si": 2.28, "Se": -1.38}, "mean_basin_volumes_Å3": {"Li": 4.2, "Ba": 27.0, "Si": 8.0, "Se": 38.9}}, "structure": {"cell": {"a": 6.92, "c": 8.296}, "sites": [["Li", "4d", 0, 0.5, 0.25], ["Ba", "2a", 0, 0, 0], ["Si", "2b", 0, 0, 0.5], ["Se", "8i", 0.1905, 0.1905, 0.3426]], "relaxed_in": "r²SCAN+rVV10", "starting_structure": "a calculated one, made by putting other elements into a structure from the Materials Project or the Crystallography Open Database and relaxing it with the learned potential PET-OMat"}, "ground_state": {"method": "r²SCAN+rVV10", "program": "our DFT code", "energy_above_hull_meV_per_atom": 0, "magnetic_order": "none"}, "run_times": {"this_property": ["Our DFT code, r²SCAN+rVV10 single point with Bader charges (8 atoms, 192 k-points): 33 s on 4 vCPUs (Intel Xeon)."]}}